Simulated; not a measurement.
{"material": "amorphous Si₉₁Ti₉ oxynitride with 12% N", "family": "silicate, aluminate and oxynitride glasses", "design": {"Al": 0, "Mg": 0, "Sr": 0, "La": 0, "Y": 0, "Sc": 0, "Ta": 0, "Ti": 9, "nitrogen": 12}, "nominal_atomic_percent": {"Si": 31.52, "Ti": 3.12, "O": 57.52, "N": 7.84}, "method": "A learned potential (a NEP fitted to r²SCAN) cooled 16 melts of about 400 atoms from 4110 K at 7 K/ps in LAMMPS. Anions were kept from pairing in the melts, and any percentage of N in the name is of the anions. The densities and neighbours are the potential's, at 300 K, over the 16 that stayed amorphous. The mean coordination counts the anions around a cation, which lie within 2.1 Å of Si and 2.55 Å of Ti, or 0.1 Å more for nitrogen. The neighbours are counted in the same way. The rest are means over small cells, which the potential quenched faster. r²SCAN in the DFT code relaxed the atoms without spin, in a cell whose volume the potential had set, and HSE06 was run on the result. A gap lies between a cell's highest filled and lowest empty levels at Γ, so tail and defect states count. The formation energy is from the elements' crystals and O₂ and N₂ molecules, with no correction. The quench is many orders of magnitude faster than any real melt's, and the glass has no hydrogen or pores, so a deposited film may be denser or lighter. This composition may crystallise, unmix or lose nitrogen when it is really melted.", "check_against_measurements": {"summary": "This method's density was compared with 56 measurements on bulk silicate, aluminate and oxynitride glasses, of which 23 were new after the potential's last refit. It was 4% low on average and 11% low at worst, in the only glass with Ta, and a change between two glasses was off by 3.7% (root mean square). Only one glass had Ti, and every one with nitrogen also had Mg, Sr, Sc, Y or La. The number density is the same quantity over the known mean mass, so it has the same errors. No deposited film was compared, and nor was any gap, formation energy or coordination number.", "properties": {"density": {"bar": "met", "least_change_taken_as_resolved": "8%"}, "number density": {"bar": "met", "least_change_taken_as_resolved": "8%"}}}, "density_g_per_cm3": {"mean": 2.375, "standard_error": 0.012}, "atoms_per_nm3": {"mean": 69.285, "standard_error": 0.352}, "mean_coordination": {"mean": 4.038, "standard_error": 0.004}, "formation_energy_ev_per_atom": {"mean": -2.663, "standard_error": 0.009}, "r2scan_gap_ev": {"mean": 2.684, "standard_error": 0.355}, "hse06_gap_ev": {"mean": 3.867, "standard_error": 0.383}, "each_glass_density_g_per_cm3": [2.43, 2.404, 2.441, 2.387, 2.301, 2.318, 2.457, 2.403, 2.384, 2.397, 2.352, 2.369, 2.283, 2.383, 2.35, 2.344], "neighbours": {"Si": {"O": {"number": 3.356, "distance_angstrom": 1.628}, "N": {"number": 0.644, "distance_angstrom": 1.732}}, "Ti": {"O": {"number": 3.477, "distance_angstrom": 1.895}, "N": {"number": 0.945, "distance_angstrom": 1.993}}}, "small_cells": {"asked": 6, "relaxed": 6, "with_hse06": 6, "whose_relaxation_ended_early": 0, "with_crystalline_order": 0}, "run_times": ["a learned potential's quench at 7 K/ps in LAMMPS, 4 melts to a run, 4 runs (396 to 401 atoms): 3,265 to 3,446 s each on 4 vCPUs (AMD EPYC).", "a learned potential's quench of 6 small cells in LAMMPS (78 atoms): 177 s on 4 vCPUs (AMD EPYC).", "r²SCAN relaxation, 6 runs (78 atoms): 19 to 42 s each on 16 vCPUs (AMD EPYC, Intel Xeon).", "r²SCAN single point, 6 runs (78 atoms): 5 to 9 s each on 16 vCPUs (AMD EPYC, Intel Xeon).", "HSE06 single point, 6 runs (78 atoms): 13 to 32 s each on 16 vCPUs (AMD EPYC, Intel Xeon)."]}